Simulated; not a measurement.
{"formula": "Ba3In2Te6", "space_group": "C2/c", "property": "relaxed structure and formation energy", "method": {"name": "r²SCAN+rVV10", "program": "dft"}, "notes": ["The values with spin–orbit coupling rest on a further run, with no atom moved. All the others leave it out.", "The hull is built from a list of measured and predicted phases of these elements, in the same method. Most of those were relaxed by a learned potential and then loosely by DFT, which in a few left the potential's cell as it was.", "A label such as Ba1 counts that element's sites, in the structure's order.", "The formation energy is relative to bcc Ba, fcc In and trigonal Te.", "Our list of phases has no other structure of this formula, so none was compared.", "The gap in r²SCAN+rVV10 is typically 20 to 30% too narrow, by our tests.", "With spin–orbit coupling a gap in r²SCAN+rVV10 is usually too narrow, so it needn't be nearer the real one than the gap without."], "caution": "Some of these results are doubtful; see the notes after them.", "values": {"formation_energy_eV_per_atom": -1.327, "energy_above_hull_meV_per_atom": 52, "cohesive_energy_eV_per_atom": 3.78, "band_gap_eV": 1.7, "gap_is_direct": true, "least_direct_gap_eV": 1.7, "density_g_per_cm3": 5.5, "volume_Å3_per_atom": 38.62, "magnetic_order": "none", "formation_energy_with_spin_orbit_eV_per_atom": -1.322, "band_gap_with_spin_orbit_eV": 1.51, "least_direct_gap_with_spin_orbit_eV": 1.51, "dimensions_of_bonding": 3, "is_polar": false, "nearest_neighbours_Å": {"In–Te": 2.74, "Ba–Te": 3.48}, "neighbours": {"Ba1": "8 Te at 3.48 to 3.87 Å", "Ba2": "7 Te at 3.50 to 3.72 Å", "In": "4 Te at 2.74 to 2.87 Å [InTe₄ tetrahedron, angles 100 to 121°]", "Te1": "1 In at 2.75 Å and 4 Ba at 3.48 to 3.63 Å", "Te2": "1 In at 2.74 Å and 4 Ba at 3.57 to 3.68 Å", "Te3": "2 In at 2.80 and 2.87 Å (80° apart) and 3 Ba (1 at 3.68, 1 at 3.72 and 1 at 3.87 Å)"}, "shortest_distances_of_other_pairs_Å": {"In–In": 3.65}, "lowest_mixture_of_other_formulas": [{"formula": "BaIn2Te4", "space_group": "Cccm", "share_of_atoms": 0.636, "formation_energy_eV_per_atom": -0.959, "structure_is_from": "the Materials Project"}, {"formula": "BaTe", "space_group": "Fm-3m", "share_of_atoms": 0.364, "formation_energy_eV_per_atom": -2.114, "structure_is_from": "the Materials Project"}], "energy_above_that_mixture_meV_per_atom": 52}, "structure": {"cell": {"a": 10.348, "b": 16.103, "c": 10.199, "beta": 89.98}, "sites": [["Ba", "4e", 0, 0.0365, 0.25], ["Ba", "8f", 0.0828, 0.3586, 0.0113], ["In", "8f", 0.1813, 0.1568, 0.5737], ["Te", "8f", 0.0809, 0.1357, 0.9586], ["Te", "8f", 0.1688, 0.4647, 0.3168], ["Te", "8f", 0.2138, 0.3147, 0.6832]], "relaxed_in": "r²SCAN+rVV10", "before_relaxation": {"source": "a guess, made by putting other elements into a known structure and scaling its cell", "space_group": "C2/c", "cell": {"a": 10.318, "b": 16.435, "c": 10.249, "beta": 91.81}, "sites": [["Ba", "4e", 0, 0.0369, 0.25], ["Ba", "8f", 0.096, 0.3612, 0.0099], ["In", "8f", 0.182, 0.1628, 0.5697], ["Te", "8f", 0.0619, 0.1414, 0.956], ["Te", "8f", 0.1806, 0.4524, 0.3338], ["Te", "8f", 0.2268, 0.307, 0.6689]]}}, "notes_on_the_results": {"notes": ["DFT reaches this structure both by itself and after a learned potential has taken the relaxation's first steps. No distortion of lower symmetry was looked for, except any that an order of spins or orbitals brings, so the crystal may be unstable against one.", "Through its 8 Te, Ba1 shares faces with 2 Ba, edges with 4 Ba and 4 In, and corners with 8 Ba and 2 In. Through its 7 Te, Ba2 shares a face with 1 Ba, edges with 5 Ba and 2 In, and corners with 6 Ba and 5 In. Through its 4 Te, In shares edges with 4 Ba and 1 In, and corners with 6 Ba.", "No moments survive from a start with parallel spins.", "The band gap is direct, at Γ.", "Its band edges weren't searched for again with spin–orbit coupling, so its gap with that may be too wide."], "on_the_method": {"known_error": "On compounds with a large volume per atom in our tests, it missed measured formation enthalpies by 0.06 eV per atom and volumes by 1.7% on average. Its competing phases and elements may have used any of our builds. Put on one zero, their energies agreed within 0.13 meV per atom in nine of ten, but about one magnetic run in fifty ended in another state."}}, "run_times": {"relaxation_and_ground_state": ["The learned potential PET-MAD, first guess at the structure, which DFT may not use (22 atoms): 13 s on 4 vCPUs (AMD EPYC).", "r²SCAN+rVV10 single point, 2 runs (22 atoms, spin-polarised): 13 s (12 k-points) and 18 s (18 k-points) on 16 vCPUs (AMD EPYC).", "r²SCAN+rVV10 single point (22 atoms, 8 k-points): 17 s on 4 vCPUs (AMD EPYC).", "r²SCAN+rVV10 relaxation, 3 runs (22 atoms): from 13 s (8 k-points, 6 steps) to 24 s (18 k-points, 7 steps) on 16 vCPUs (AMD EPYC), summing to 57 s.", "r²SCAN+rVV10 single point with band energies, 2 runs (22 atoms, 18 k-points): 11 s (bands at 5 k-points) and 27 s (bands at 43 k-points) on 16 vCPUs (AMD EPYC).", "r²SCAN+rVV10+SOC single point with band energies (22 atoms, 8 k-points, bands at 11 k-points): 23 s on 16 vCPUs (AMD EPYC).", "Together these used 42 vCPU-minutes."]}}